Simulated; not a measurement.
{"material": "amorphous La₅₅Zr₃₇Y₈ oxynitride with 39% N", "family": "amorphous high-κ oxides", "design": {"base": "La", "second": "Y", "second_percent": 8, "third": "Zr", "third_percent": 37, "fourth": null, "fourth_percent": 0, "nitrogen": 39}, "nominal_atomic_percent": {"La": 22.82, "N": 22.82, "O": 35.69, "Y": 3.32, "Zr": 15.35}, "method": "One cell of this glass, which learned potentials quenched from the melt and DFT then relaxed. One cell's values scatter about the glass's. Springs kept the hot anions from pairing. So fast a quench leaves more disorder than a real glass has, and the composition may really crystallise or unmix. VASP then calculated the cells in r²SCAN+rVV10 at one k-point, without spin. A cell counts as relaxed if no force is over 0.15 eV/Å. A learned potential proposes how the ions follow a strain or a field, and directions in which it slides are pinned. That can leave one cell's modulus a fifth too high. The moduli are Voigt's averages, an upper bound. Neighbours are counted within 1.32 times the cation's usual distance to its three nearest anions, and their means are over the cations. The mean bond length averages each kind of bond's median. The formation energy is from the elements' crystals and molecules, whose runs had their own cutoff and k-meshes, with no correction. The electrons' responses are plain r²SCAN's. The spectrum is of independent electrons on a finer mesh, with the empty bands raised by HSE06's shift. Tauc's line is fitted where α is 30,000 to 200,000 per cm, and no gap is given where it ends well below the cells' lowest transitions. The index is at 633 nm, from ε∞ in a finite field, with that spectrum's dispersion.", "check_against_measurements": {"summary": "Against measurements on dense films and bulk glasses of oxides and oxynitrides, this method's mean error, and its root-mean-square error in a change, were: density 1% low and 5% (45 cases); Young's modulus 18% low and 21% (29 cases); index 1% high and 3% (34 cases); dielectric constant κ 3% low and 37% (76 cases); Tauc gap 13% low and 23% (31 cases, and 1 with no value). Over amorphous materials of all sorts, they were 1% high and 2% for 50 bond lengths, and 1% high and 13% for 53 coordination numbers. No formation energy or thermal conductivity was compared.", "properties": {"density": {"bar": "met", "least_change_taken_as_resolved": "12%"}, "Young's modulus": {"bar": "missed, with an error in a change of 21% (23% among films), against a bar of 11% and 64% for predicting no change", "least_change_taken_as_resolved": "26%"}, "refractive index": {"bar": "missed, with an error in a change of 4.1% among films, against a bar of 3.5% and 19% for predicting no change", "least_change_taken_as_resolved": "7%"}, "dielectric constant κ": {"bar": "missed, with an error in a change of 37% (45% among films), against a bar of 15% and 90% for predicting no change", "least_change_taken_as_resolved": "57%"}, "Tauc gap": {"bar": "missed, with an error in a change of 23%, against a bar of 9% and 39% for predicting no change", "least_change_taken_as_resolved": "26%"}, "mean bond length": {"bar": "missed, with an error in a change of 2.7% among films, against a bar of 2% and 22% for predicting no change", "least_change_taken_as_resolved": "4%"}, "mean coordination number": {"bar": "missed, with an error in a change of 13% (15% among films), against a bar of 10% and 69% for predicting no change", "least_change_taken_as_resolved": "17%"}}}, "known_limit": "In the comparison with measurements, five of nine films with much La or Zr had a calculated κ of 1.6 to 1.8 times the measured one, though two of LaLuO₃ had a third too little. So a rise in κ that comes from adding either may not be real.", "atoms_in_the_cell": {"La": 23, "N": 23, "O": 36, "Y": 4, "Zr": 15}, "density_g_per_cm3": 5.795, "youngs_modulus_gpa": 99.497, "mean_coordination": 5.833, "mean_bond_length_angstrom": 2.363, "formation_energy_ev_per_atom": -2.839, "static_dielectric_constant": 26.877, "refractive_index": 2.375, "tauc_gap_ev": 3.09, "bulk_modulus_gpa": 92.152, "shear_modulus_gpa": 37.687, "electronic_dielectric_constant": 5.26, "hse06_gap_between_levels_at_gamma_ev": 2.846, "failures": [], "structure_from_the_learned_potential": {"cubic_cell_side_angstrom": 11.855, "positions_angstrom": {"La": [[6.059, 3.015, 8.852], [8.099, 0.99, 10.936], [10.484, 3.162, 0.48], [8.204, 5.707, 10.085], [9.897, 7.68, 6.676], [3.421, 4.543, 7.064], [6.841, 10.332, 7.937], [11.652, 11.626, 7.521], [3.22, 0.441, 7.929], [11.262, 2.425, 4.289], [9.985, 9.642, 9.883], [4.434, 5.652, 3.602], [0.239, 5.834, 9.691], [4.383, 6.402, 10.64], [2.882, 3.153, 10.608], [1.441, 10.123, 4.294], [3.84, 8.492, 6.734], [9.12, 11.131, 5.164], [0.387, 5.869, 4.383], [2.861, 0.723, 1.538], [7.579, 8.716, 0.354], [9.041, 3.859, 6.845], [8.407, 5.269, 3.383]], "N": [[1.929, 9.047, 2.017], [5.837, 1.131, 0.34], [4.629, 10.679, 7.063], [8.319, 11.672, 1.551], [3.068, 0.666, 10.786], [1.485, 1.076, 6.2], [9.224, 7.731, 10.883], [7.979, 3.066, 1.137], [9.01, 8.844, 4.627], [6.299, 0.903, 3.411], [4.243, 9.32, 4.478], [0.546, 10.451, 10.155], [9.486, 10.402, 7.419], [8.631, 2.921, 4.376], [0.97, 2.537, 0.116], [11.029, 10.74, 3.578], [10.624, 9.441, 0.989], [6.624, 3.757, 6.722], [10.406, 0.691, 11.398], [11.555, 7.89, 8.483], [0.659, 7.619, 11.506], [2.165, 5.497, 2.9], [8.45, 6.128, 7.828]], "O": [[4.175, 6.318, 5.862], [6.895, 10.723, 5.483], [1.107, 3.873, 5.819], [10.011, 5.549, 5.136], [6.42, 9.42, 2.467], [7.694, 10.411, 10.425], [10.956, 4.267, 8.263], [5.914, 0.485, 9.223], [6.41, 7.161, 11.008], [4.486, 1.307, 5.844], [0.743, 1.445, 8.954], [10.716, 1.913, 6.661], [2.925, 7.635, 9.041], [1.651, 10.0, 7.263], [9.032, 7.274, 1.991], [6.735, 6.399, 4.504], [5.119, 5.416, 8.62], [3.168, 0.05, 3.843], [4.0, 7.07, 1.354], [6.033, 4.081, 2.906], [11.699, 6.992, 2.321], [0.041, 8.212, 4.754], [3.781, 2.617, 8.426], [5.285, 4.099, 11.195], [1.615, 2.192, 3.151], [0.777, 11.623, 0.996], [3.65, 2.959, 1.394], [8.21, 3.069, 9.697], [11.557, 4.078, 2.549], [10.443, 5.294, 11.383], [1.733, 4.305, 8.755], [10.315, 1.571, 2.392], [2.131, 5.191, 0.068], [6.252, 8.304, 6.826], [3.891, 3.653, 4.841], [4.619, 10.622, 0.784]], "Y": [[6.009, 2.756, 4.856], [6.421, 6.066, 6.862], [6.786, 8.607, 4.564], [4.16, 9.032, 2.228]], "Zr": [[6.352, 11.471, 1.902], [10.484, 8.681, 3.239], [8.253, 1.799, 2.699], [0.731, 9.587, 0.376], [4.941, 11.249, 5.102], [10.532, 7.141, 0.504], [1.321, 8.897, 8.969], [0.539, 0.686, 10.911], [4.884, 11.775, 10.896], [2.728, 1.873, 4.856], [0.451, 3.008, 7.577], [1.862, 6.898, 1.373], [1.688, 3.804, 1.78], [5.806, 3.141, 1.03], [10.422, 11.497, 1.56]]}}, "structure_relaxed_by_dft": {"cubic_cell_side_angstrom": 11.856, "positions_angstrom": {"La": [[6.062, 3.053, 8.856], [8.093, 0.985, 10.914], [10.464, 3.172, 0.478], [8.215, 5.732, 10.085], [9.897, 7.675, 6.69], [3.408, 4.539, 7.053], [6.875, 10.319, 7.947], [11.681, 11.635, 7.486], [3.25, 0.457, 7.946], [11.242, 2.412, 4.275], [9.984, 9.666, 9.889], [4.432, 5.644, 3.611], [0.235, 5.828, 9.715], [4.381, 6.393, 10.662], [2.87, 3.158, 10.604], [1.474, 10.114, 4.313], [3.862, 8.495, 6.758], [9.121, 11.15, 5.18], [0.361, 5.848, 4.36], [2.836, 0.717, 1.529], [7.568, 8.718, 0.37], [9.046, 3.868, 6.849], [8.385, 5.263, 3.368]], "N": [[1.928, 9.048, 2.031], [5.827, 1.14, 0.343], [4.644, 10.675, 7.075], [8.32, 11.656, 1.527], [3.067, 0.653, 10.762], [1.5, 1.083, 6.197], [9.219, 7.753, 10.87], [7.978, 3.084, 1.143], [9.017, 8.86, 4.617], [6.321, 0.906, 3.417], [4.213, 9.334, 4.498], [0.572, 10.453, 10.156], [9.47, 10.406, 7.434], [8.661, 2.875, 4.384], [0.967, 2.533, 0.118], [11.036, 10.75, 3.592], [10.622, 9.433, 0.99], [6.626, 3.765, 6.708], [10.405, 0.673, 11.369], [11.567, 7.869, 8.488], [0.659, 7.622, 11.516], [2.154, 5.493, 2.897], [8.446, 6.131, 7.824]], "O": [[4.149, 6.327, 5.856], [6.899, 10.734, 5.476], [1.1, 3.89, 5.835], [9.991, 5.521, 5.121], [6.405, 9.434, 2.493], [7.664, 10.406, 10.425], [10.952, 4.262, 8.285], [5.935, 0.515, 9.229], [6.417, 7.131, 11.06], [4.488, 1.297, 5.85], [0.758, 1.444, 8.947], [10.722, 1.921, 6.671], [2.959, 7.673, 9.074], [1.672, 9.988, 7.257], [8.987, 7.23, 1.958], [6.734, 6.407, 4.51], [5.135, 5.432, 8.629], [3.195, 0.06, 3.814], [3.986, 7.07, 1.372], [6.033, 4.086, 2.91], [11.68, 6.998, 2.322], [0.043, 8.203, 4.771], [3.791, 2.64, 8.418], [5.268, 4.094, 11.194], [1.596, 2.18, 3.14], [0.769, 11.621, 0.985], [3.649, 2.956, 1.405], [8.215, 3.061, 9.686], [11.551, 4.071, 2.523], [10.428, 5.308, 11.401], [1.733, 4.312, 8.751], [10.3, 1.557, 2.379], [2.135, 5.194, 0.057], [6.278, 8.302, 6.835], [3.89, 3.643, 4.843], [4.632, 10.589, 0.74]], "Y": [[6.006, 2.747, 4.864], [6.42, 6.07, 6.866], [6.803, 8.605, 4.563], [4.16, 9.037, 2.227]], "Zr": [[6.353, 11.476, 1.897], [10.514, 8.704, 3.256], [8.247, 1.803, 2.702], [0.741, 9.581, 0.369], [4.948, 11.24, 5.121], [10.517, 7.163, 0.504], [1.332, 8.894, 8.967], [0.55, 0.689, 10.899], [4.891, 11.771, 10.889], [2.735, 1.864, 4.838], [0.444, 3.017, 7.586], [1.858, 6.894, 1.381], [1.685, 3.792, 1.779], [5.794, 3.145, 1.03], [10.425, 11.505, 1.525]]}}, "run_times": ["melt and quench on the learned potential PET-MAD-S 1.6 (with VASP's single points, to correct its pressure), 6 runs (99 to 101 atoms): 10,000 to 10,566 s each on 4 vCPUs (AMD EPYC).", "r²SCAN+rVV10 relaxation in VASP, 6 runs (99 to 101 atoms): 1,313 to 5,251 s each on 16 vCPUs (AMD EPYC, Intel Xeon).", "r²SCAN response to a field in VASP, 4 runs (99 to 101 atoms): 3,987 to 9,285 s each on 16 vCPUs (AMD EPYC).", "r²SCAN response to a field in VASP (again, by damped steps, as the Born charges had missed their sum rule) (101 atoms): 6,909 s on 16 vCPUs (AMD EPYC).", "r²SCAN+rVV10 force constants in VASP, 4 runs (99 to 101 atoms): 1,047 to 2,132 s each on 16 vCPUs (AMD EPYC, Intel Xeon).", "r²SCAN+rVV10 elastic constants in VASP, 6 runs (99 to 101 atoms): 2,156 to 3,685 s each on 16 vCPUs (AMD EPYC, Intel Xeon).", "HSE06 levels in VASP, 4 runs (99 to 101 atoms): 425 to 1,108 s each on 16 vCPUs (AMD EPYC, Intel Xeon).", "r²SCAN optical spectrum in VASP, 4 runs (99 to 101 atoms): 1,046 to 2,014 s each on 16 vCPUs (AMD EPYC, Intel Xeon)."]}